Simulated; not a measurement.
{"material": "amorphous Sc₀.₆Sr₀.₄O₀.₇₉N₀.₃₄ on 4H-SiC", "family": "amorphous insulators on GaN and silicon carbide", "design": {"channel": "4H-SiC", "host": "Sc", "guest": "Sr", "share": 0.4, "nitrogen": 0.3}, "what": "one periodic stack of amorphous Sc₀.₆Sr₀.₄O₀.₇₉N₀.₃₄ and 4H-SiC(0001), with two interfaces", "formula": "Sc30Sr20C120H24N20O47Si120", "method": "Quenched from the melt with the learned potential PET-MAD, and partly relaxed in r²SCAN with the channel's inner planes held. The barriers use this stack's line-up, HSE06 edges for the channel, and dielectric-dependent PBE0 edges for the vibrating glass. The channel is two mirrored halves, whose backs are capped with hydrogen and face each other across a gap.", "check_against_measurements": {"summary": "Barriers for holes were compared with 18 photoemission values from three groups, mostly of simple oxides on GaN. A change of insulator within one group's values was 0.63 eV off, against 1.03 eV for predicting no change, but among the metal oxides alone it was hardly better than predicting no change. Barriers for electrons failed the same check (1.6 eV off, no better than no change), and oxynitrides, the interface's own dipole and the other properties are unchecked.", "properties": {"barrier for holes": {"bar": "missed, with an error in a change of 0.63 eV, where 0.5 was allowed and predicting no change gives 1.03", "least_change_taken_as_resolved": "0.65 eV"}}, "failed": {"barrier for electrons": "an error in a change of 1.63 eV, against a bar of 0.50 and 1.60 for predicting no change"}}, "known_limit": "Against 12 measured cases on GaN and SiC, ten of this method's conduction edges were within about 0.8 eV, as often high as low. MgO's was about 3 eV too low, and that of an oxide of Al and Ti 1.5 eV too high. So a change in the barrier for electrons between insulators was no better than predicting none.", "caveats": ["By our own rule, a cell is partly crystallised if its cations' strongest Bragg peak is over half a perfect crystal's. Glassy ones have 0.15 to 0.4 of it, and some lie between.", "The hybrid's gaps of these glasses can miss those of real films by about 2 eV either way. Silica's is 9.9 eV against a measured 8.9 (Afanas'ev and Stesmans, 2000), and MgO's barriers on GaN are 2.3 eV for holes and 0.1 for electrons, against a measured 1.2 and 2.8 (Supardan and colleagues, 2019)."], "quench_ps": 13.8, "partly_crystallised": false, "strongest_bragg_peak_of_the_cations": 0.244, "barriers_ev": {"electrons": 0.463, "holes": -0.009}, "r2scan_gap_at_one_k_point_ev": 0.611, "largest_force_left_ev_angstrom": 0.043, "structure_from_learned_potential": {"lattice_angstrom": [[9.228, 5.328, 0.0], [-9.228, 5.328, 0.0], [0.0, 0.0, 49.591]], "sites_fractional": [["Si", 0.9974, 0.4971, 0.5427], ["Si", 0.1582, 0.8313, 0.5575], ["Si", 0.0075, 0.0069, 0.5554], ["Si", 0.1661, 0.3345, 0.5558], ["Si", 0.3351, 0.668, 0.5545], ["Si", 0.3594, 0.1853, 0.5526], ["Si", 0.5009, 0.5061, 0.5438], ["Si", 0.6707, 0.8369, 0.5572], ["Si", 0.4972, 0.9969, 0.5544], ["Si", 0.6365, 0.3197, 0.5532], ["Si", 0.8295, 0.6618, 0.5543], ["Si", 0.8271, 0.1727, 0.5528], ["C", 0.1669, 0.6682, 0.5413], ["C", 0.3314, 0.0003, 0.5423], ["C", 0.1769, 0.1739, 0.5421], ["C", 0.3299, 0.5014, 0.5408], ["C", 0.5, 0.8326, 0.5414], ["C", 0.5011, 0.3436, 0.5346], ["C", 0.6693, 0.6721, 0.5401], ["C", 0.8357, 0.006, 0.542], ["C", 0.6583, 0.1652, 0.5403], ["C", 0.8241, 0.4908, 0.5413], ["C", 0.9968, 0.8329, 0.5412], ["C", 0.0001, 0.3307, 0.5392], ["Si", 0.1681, 0.6689, 0.5018], ["Si", 0.3317, 0.9995, 0.5031], ["Si", 0.1687, 0.1676, 0.503], ["Si", 0.3317, 0.4998, 0.5014], ["Si", 0.5006, 0.8338, 0.5029], ["Si", 0.4999, 0.3337, 0.4986], ["Si", 0.6686, 0.6694, 0.5015], ["Si", 0.8332, 0.0005, 0.5032], ["Si", 0.6647, 0.1657, 0.5021], ["Si", 0.8306, 0.4979, 0.5016], ["Si", 1.0, 0.8342, 0.5031], ["Si", 0.9999, 0.3312, 0.501], ["C", 0.1667, 0.5, 0.4893], ["C", 0.3333, 0.8333, 0.4893], ["C", 0.1667, 1.0, 0.4893], ["C", 0.3333, 0.3333, 0.4893], ["C", 0.5, 0.6667, 0.4893], ["C", 0.5, 0.1667, 0.4893], ["C", 0.6667, 0.5, 0.4893], ["C", 0.8333, 0.8333, 0.4893], ["C", 0.6667, 1.0, 0.4893], ["C", 0.8333, 0.3333, 0.4893], ["C", 0.0, 0.6667, 0.4893], ["C", 0.0, 0.1667, 0.4893], ["Si", 0.1667, 0.5, 0.4511], ["Si", 0.3333, 0.8333, 0.4511], ["Si", 0.1667, 1.0, 0.4511], ["Si", 0.3333, 0.3333, 0.4511], ["Si", 0.5, 0.6667, 0.4511], ["Si", 0.5, 0.1667, 0.4511], ["Si", 0.6667, 0.5, 0.4511], ["Si", 0.8333, 0.8333, 0.4511], ["Si", 0.6667, 1.0, 0.4511], ["Si", 0.8333, 0.3333, 0.4511], ["Si", 0.0, 0.6667, 0.4511], ["Si", 0.0, 0.1667, 0.4511], ["C", 0.1667, 0.6667, 0.4383], ["C", 0.3333, 0.0, 0.4383], ["C", 0.1667, 0.1667, 0.4383], ["C", 0.3333, 0.5, 0.4383], ["C", 0.5, 0.8333, 0.4383], ["C", 0.5, 0.3333, 0.4383], ["C", 0.6667, 0.6667, 0.4383], ["C", 0.8333, 0.0, 0.4383], ["C", 0.6667, 0.1667, 0.4383], ["C", 0.8333, 0.5, 0.4383], ["C", 0.0, 0.8333, 0.4383], ["C", 0.0, 0.3333, 0.4383], ["Si", 0.1667, 0.6667, 0.4003], ["Si", 0.3333, 0.0, 0.4003], ["Si", 0.1667, 0.1667, 0.4003], ["Si", 0.3333, 0.5, 0.4003], ["Si", 0.5, 0.8333, 0.4003], ["Si", 0.5, 0.3333, 0.4003], ["Si", 0.6667, 0.6667, 0.4003], ["Si", 0.8333, 0.0, 0.4003], ["Si", 0.6667, 0.1667, 0.4003], ["Si", 0.8333, 0.5, 0.4003], ["Si", 0.0, 0.8333, 0.4003], ["Si", 0.0, 0.3333, 0.4003], ["C", 1.0, 0.5, 0.3877], ["C", 0.1667, 0.8333, 0.3877], ["C", 0.0, 0.0, 0.3877], ["C", 0.1667, 0.3333, 0.3877], ["C", 0.3333, 0.6667, 0.3877], ["C", 0.3333, 0.1667, 0.3877], ["C", 0.5, 0.5, 0.3877], ["C", 0.6667, 0.8333, 0.3877], ["C", 0.5, 1.0, 0.3877], ["C", 0.6667, 0.3333, 0.3877], ["C", 0.8333, 0.6667, 0.3877], ["C", 0.8333, 0.1667, 0.3877], ["Si", 1.0, 0.5, 0.3495], ["Si", 0.1667, 0.8333, 0.3495], ["Si", 0.0, 0.0, 0.3495], ["Si", 0.1667, 0.3333, 0.3495], ["Si", 0.3333, 0.6667, 0.3495], ["Si", 0.3333, 0.1667, 0.3495], ["Si", 0.5, 0.5, 0.3495], ["Si", 0.6667, 0.8333, 0.3495], ["Si", 0.5, 1.0, 0.3495], ["Si", 0.6667, 0.3333, 0.3495], ["Si", 0.8333, 0.6667, 0.3495], ["Si", 0.8333, 0.1667, 0.3495], ["C", 0.1667, 0.6667, 0.3368], ["C", 0.3333, 0.0, 0.3368], ["C", 0.1667, 0.1667, 0.3368], ["C", 0.3333, 0.5, 0.3368], ["C", 0.5, 0.8333, 0.3368], ["C", 0.5, 0.3333, 0.3368], ["C", 0.6667, 0.6667, 0.3368], ["C", 0.8333, 0.0, 0.3368], ["C", 0.6667, 0.1667, 0.3368], ["C", 0.8333, 0.5, 0.3368], ["C", 0.0, 0.8333, 0.3368], ["C", 0.0, 0.3333, 0.3368], ["H", 0.1667, 0.6667, 0.3152], ["H", 0.3333, 0.0, 0.3152], ["H", 0.1667, 0.1667, 0.3152], ["H", 0.3333, 0.5, 0.3152], ["H", 0.5, 0.8333, 0.3152], ["H", 0.5, 0.3333, 0.3152], ["H", 0.6667, 0.6667, 0.3152], ["H", 0.8333, 0.0, 0.3152], ["H", 0.6667, 0.1667, 0.3152], ["H", 0.8333, 0.5, 0.3152], ["H", 0.0, 0.8333, 0.3152], ["H", 0.0, 0.3333, 0.3152], ["Si", 0.998, 0.4969, 0.9983], ["Si", 0.1646, 0.8356, 0.9994], ["Si", 0.9984, 0.0003, 0.9989], ["Si", 0.1654, 0.3325, 0.9993], ["Si", 0.3358, 0.6689, 0.0071], ["Si", 0.333, 0.167, 0.0006], ["Si", 0.5042, 0.5027, 0.9991], ["Si", 0.6698, 0.8357, 0.9973], ["Si", 0.4959, 0.9972, 0.9988], ["Si", 0.6687, 0.332, 0.998], ["Si", 0.8326, 0.6669, 0.9994], ["Si", 0.8317, 0.1642, 0.999], ["C", 0.1657, 0.6668, 0.0113], ["C", 0.3308, 0.9992, 0.0127], ["C", 0.1656, 0.1667, 0.0123], ["C", 0.3343, 0.4997, 0.012], ["C", 0.5028, 0.8346, 0.0127], ["C", 0.5012, 0.3344, 0.0119], ["C", 0.6674, 0.6682, 0.012], ["C", 0.8339, 0.0001, 0.0122], ["C", 0.6652, 0.1647, 0.012], ["C", 0.8345, 0.5005, 0.0118], ["C", 0.9985, 0.8337, 0.0121], ["C", 0.9995, 0.3332, 0.0118], ["Si", 0.1656, 0.6668, 0.0511], ["Si", 0.333, 0.0003, 0.0507], ["Si", 0.1657, 0.1661, 0.0506], ["Si", 0.3338, 0.4993, 0.0513], ["Si", 0.5018, 0.8346, 0.0512], ["Si", 0.501, 0.3336, 0.0503], ["Si", 0.6673, 0.6671, 0.0503], ["Si", 0.8335, 0.9999, 0.0503], ["Si", 0.6664, 0.1666, 0.0501], ["Si", 0.8331, 0.4995, 0.0502], ["Si", 0.9995, 0.8338, 0.0505], ["Si", 0.999, 0.3327, 0.0503], ["C", 0.1667, 0.5, 0.0634], ["C", 0.3333, 0.8333, 0.0634], ["C", 0.1667, 1.0, 0.0634], ["C", 0.3333, 0.3333, 0.0634], ["C", 0.5, 0.6667, 0.0634], ["C", 0.5, 0.1667, 0.0634], ["C", 0.6667, 0.5, 0.0634], ["C", 0.8333, 0.8333, 0.0634], ["C", 0.6667, 1.0, 0.0634], ["C", 0.8333, 0.3333, 0.0634], ["C", 0.0, 0.6667, 0.0634], ["C", 0.0, 0.1667, 0.0634], ["Si", 0.1667, 0.5, 0.1015], ["Si", 0.3333, 0.8333, 0.1015], ["Si", 0.1667, 1.0, 0.1015], ["Si", 0.3333, 0.3333, 0.1015], ["Si", 0.5, 0.6667, 0.1015], ["Si", 0.5, 0.1667, 0.1015], ["Si", 0.6667, 0.5, 0.1015], ["Si", 0.8333, 0.8333, 0.1015], ["Si", 0.6667, 1.0, 0.1015], ["Si", 0.8333, 0.3333, 0.1015], ["Si", 0.0, 0.6667, 0.1015], ["Si", 0.0, 0.1667, 0.1015], ["C", 0.1667, 0.6667, 0.1143], ["C", 0.3333, 0.0, 0.1143], ["C", 0.1667, 0.1667, 0.1143], ["C", 0.3333, 0.5, 0.1143], ["C", 0.5, 0.8333, 0.1143], ["C", 0.5, 0.3333, 0.1143], ["C", 0.6667, 0.6667, 0.1143], ["C", 0.8333, 0.0, 0.1143], ["C", 0.6667, 0.1667, 0.1143], ["C", 0.8333, 0.5, 0.1143], ["C", 0.0, 0.8333, 0.1143], ["C", 0.0, 0.3333, 0.1143], ["Si", 0.1667, 0.6667, 0.1523], ["Si", 0.3333, 0.0, 0.1523], ["Si", 0.1667, 0.1667, 0.1523], ["Si", 0.3333, 0.5, 0.1523], ["Si", 0.5, 0.8333, 0.1523], ["Si", 0.5, 0.3333, 0.1523], ["Si", 0.6667, 0.6667, 0.1523], ["Si", 0.8333, 0.0, 0.1523], ["Si", 0.6667, 0.1667, 0.1523], ["Si", 0.8333, 0.5, 0.1523], ["Si", 0.0, 0.8333, 0.1523], ["Si", 0.0, 0.3333, 0.1523], ["C", 1.0, 0.5, 0.1649], ["C", 0.1667, 0.8333, 0.1649], ["C", 0.0, 0.0, 0.1649], ["C", 0.1667, 0.3333, 0.1649], ["C", 0.3333, 0.6667, 0.1649], ["C", 0.3333, 0.1667, 0.1649], ["C", 0.5, 0.5, 0.1649], ["C", 0.6667, 0.8333, 0.1649], ["C", 0.5, 1.0, 0.1649], ["C", 0.6667, 0.3333, 0.1649], ["C", 0.8333, 0.6667, 0.1649], ["C", 0.8333, 0.1667, 0.1649], ["Si", 1.0, 0.5, 0.2031], ["Si", 0.1667, 0.8333, 0.2031], ["Si", 0.0, 0.0, 0.2031], ["Si", 0.1667, 0.3333, 0.2031], ["Si", 0.3333, 0.6667, 0.2031], ["Si", 0.3333, 0.1667, 0.2031], ["Si", 0.5, 0.5, 0.2031], ["Si", 0.6667, 0.8333, 0.2031], ["Si", 0.5, 1.0, 0.2031], ["Si", 0.6667, 0.3333, 0.2031], ["Si", 0.8333, 0.6667, 0.2031], ["Si", 0.8333, 0.1667, 0.2031], ["C", 0.1667, 0.6667, 0.2158], ["C", 0.3333, 0.0, 0.2158], ["C", 0.1667, 0.1667, 0.2158], ["C", 0.3333, 0.5, 0.2158], ["C", 0.5, 0.8333, 0.2158], ["C", 0.5, 0.3333, 0.2158], ["C", 0.6667, 0.6667, 0.2158], ["C", 0.8333, 0.0, 0.2158], ["C", 0.6667, 0.1667, 0.2158], ["C", 0.8333, 0.5, 0.2158], ["C", 0.0, 0.8333, 0.2158], ["C", 0.0, 0.3333, 0.2158], ["H", 0.1667, 0.6667, 0.2374], ["H", 0.3333, 0.0, 0.2374], ["H", 0.1667, 0.1667, 0.2374], ["H", 0.3333, 0.5, 0.2374], ["H", 0.5, 0.8333, 0.2374], ["H", 0.5, 0.3333, 0.2374], ["H", 0.6667, 0.6667, 0.2374], ["H", 0.8333, 0.0, 0.2374], ["H", 0.6667, 0.1667, 0.2374], ["H", 0.8333, 0.5, 0.2374], ["H", 0.0, 0.8333, 0.2374], ["H", 0.0, 0.3333, 0.2374], ["N", 0.1399, 0.8126, 0.5914], ["Sr", 0.4898, 0.7002, 0.6817], ["N", 0.0256, 0.1934, 0.9148], ["O", 0.1549, 0.8372, 0.9663], ["O", 0.4502, 0.0187, 0.856], ["O", 0.6448, 0.3172, 0.8173], ["Sr", 0.5536, 0.5058, 0.8252], ["O", 0.8899, 0.1506, 0.6421], ["N", 0.4082, 0.2275, 0.7299], ["O", 0.1354, 0.1375, 0.7513], ["O", 0.7798, 0.4435, 0.6376], ["N", 0.7061, 0.0589, 0.9104], ["O", 0.6566, 0.7819, 0.8212], ["Sc", 0.003, 0.8305, 0.9377], ["Sr", 0.8995, 0.4865, 0.8387], ["Sc", 0.8141, 0.6598, 0.8919], ["O", 0.134, 0.7493, 0.7702], ["O", 0.9533, 0.8658, 0.7938], ["Sc", 0.7524, 0.1179, 0.7249], ["O", 0.4515, 0.1529, 0.6518], ["O", 0.1741, 0.3364, 0.9667], ["Sr", 0.6089, 0.241, 0.8819], ["O", 0.8218, 0.8209, 0.9176], ["O", 0.4986, 0.9935, 0.5877], ["Sc", 0.8363, 0.6059, 0.6649], ["Sc", 0.2018, 0.0468, 0.7152], ["Sc", 0.2596, 0.4995, 0.6183], ["Sr", 0.1901, 0.8399, 0.8712], ["Sr", 0.6608, 0.1766, 0.6249], ["N", 0.6755, 0.3345, 0.9636], ["O", 0.9648, 0.8919, 0.7209], ["Sc", 0.8761, 0.8634, 0.8358], ["Sc", 0.498, 0.1062, 0.8195], ["O", 0.3334, 0.3251, 0.9185], ["Sc", 0.6313, 0.3167, 0.7261], ["O", 0.3209, 0.5119, 0.7214], ["O", 0.4881, 0.1568, 0.923], ["Sr", 0.9275, 0.9842, 0.6724], ["O", 0.9698, 0.2894, 0.7172], ["Sc", 0.956, 0.8207, 0.6051], ["N", 0.0239, 0.0207, 0.5895], ["Sc", 0.7756, 0.2139, 0.7841], ["O", 0.829, 0.1588, 0.966], ["Sc", 0.3279, 0.9994, 0.9449], ["O", 0.0022, 0.0039, 0.965], ["N", 0.8049, 0.6564, 0.8504], ["Sr", 0.2009, 0.5956, 0.7958], ["Sc", 0.7816, 0.6898, 0.7218], ["N", 0.9804, 0.6629, 0.9129], ["Sc", 0.6389, 0.8611, 0.7872], ["O", 0.683, 0.2236, 0.6947], ["Sc", 0.5067, 0.3374, 0.9425], ["Sr", 0.5968, 0.4946, 0.6125], ["O", 0.6077, 0.0273, 0.8014], ["Sc", 0.6267, 0.6802, 0.939], ["O", 0.869, 0.0154, 0.8596], ["O", 0.3341, 0.0599, 0.7914], ["O", 0.4343, 0.7373, 0.7719], ["O", 0.9689, 0.803, 0.6459], ["Sc", 0.8297, 0.0084, 0.9377], ["Sr", 0.3123, 0.0573, 0.6111], ["O", 0.1704, 0.9974, 0.9177], ["O", 0.7929, 0.5203, 0.7375], ["Sr", 0.9386, 0.3577, 0.6709], ["Sc", 0.1619, 0.1784, 0.9405], ["O", 0.1268, 0.5353, 0.6394], ["Sc", 0.5052, 0.8335, 0.6094], ["O", 0.9835, 0.5969, 0.6877], ["N", 0.6625, 0.1911, 0.7511], ["O", 0.5065, 0.5054, 0.966], ["Sr", 0.406, 0.939, 0.7507], ["Sc", 0.462, 0.4742, 0.8937], ["N", 0.5024, 0.2588, 0.5807], ["Sr", 0.973, 0.5286, 0.6033], ["O", 0.3289, 0.1664, 0.9669], ["Sc", 0.4699, 0.5916, 0.7529], ["O", 0.4894, 0.6628, 0.9059], ["N", 0.1497, 0.3439, 0.5896], ["N", 0.8155, 0.6307, 0.5873], ["N", 0.1643, 0.1743, 0.6907], ["Sr", 0.1862, 0.7704, 0.6599], ["Sc", 0.4947, 0.0283, 0.6804], ["Sr", 0.168, 0.1514, 0.875], ["O", 0.5891, 0.9387, 0.7083], ["O", 0.0009, 0.5004, 0.9652], ["Sc", 0.8423, 0.513, 0.9428], ["O", 0.3857, 0.3789, 0.8589], ["Sc", 0.3382, 0.2268, 0.7677], ["O", 0.4112, 0.5004, 0.6404], ["Sr", 0.0332, 0.5525, 0.7329], ["Sr", 0.1385, 0.461, 0.9307], ["N", 0.6959, 0.7349, 0.7558], ["Sr", 0.4223, 0.3362, 0.6756], ["Sc", 0.1449, 0.8771, 0.8051], ["O", 0.8167, 0.053, 0.7654], ["O", 0.2987, 0.9319, 0.7006], ["N", 0.6471, 0.489, 0.9134], ["Sc", 0.1594, 0.2958, 0.7214], ["O", 0.837, 0.6692, 0.9656], ["N", 0.672, 0.8412, 0.9636], ["Sc", 0.9311, 0.953, 0.759], ["O", 0.1065, 0.9569, 0.8414], ["O", 0.1433, 0.7164, 0.8281], ["Sc", 0.6455, 0.1342, 0.9448], ["O", 0.8286, 0.2071, 0.5852], ["Sr", 0.8351, 0.5984, 0.7826], ["Sc", 0.9662, 0.1598, 0.6058], ["O", 0.3355, 0.66, 0.5878], ["N", 0.6803, 0.6246, 0.6854], ["O", 0.9405, 0.4214, 0.789], ["N", 0.4777, 0.98, 0.9653], ["O", 0.8639, 0.336, 0.8738], ["N", 0.4746, 0.8844, 0.6484], ["Sc", 0.8794, 0.1693, 0.886], ["O", 0.4091, 0.4317, 0.78], ["Sr", 0.5979, 0.8695, 0.8732], ["N", 0.6689, 0.8264, 0.591]]}, "structure_after_r2scan": {"lattice_angstrom": [[9.228, 5.328, 0.0], [-9.228, 5.328, 0.0], [0.0, 0.0, 49.591]], "sites_fractional": [["Si", 0.9981, 0.4973, 0.5432], ["Si", 0.1594, 0.8288, 0.5576], ["Si", 0.0097, 0.005, 0.5557], ["Si", 0.1651, 0.3326, 0.5557], ["Si", 0.3364, 0.666, 0.5546], ["Si", 0.3581, 0.1846, 0.5524], ["Si", 0.5012, 0.5035, 0.5447], ["Si", 0.6734, 0.838, 0.5575], ["Si", 0.4976, 0.9962, 0.5548], ["Si", 0.6372, 0.3202, 0.5531], ["Si", 0.8285, 0.6592, 0.5548], ["Si", 0.827, 0.1723, 0.5531], ["C", 0.1683, 0.6671, 0.5412], ["C", 0.332, 0.9999, 0.5424], ["C", 0.1765, 0.1726, 0.5419], ["C", 0.3304, 0.4994, 0.5409], ["C", 0.5008, 0.8322, 0.5416], ["C", 0.5012, 0.3427, 0.5344], ["C", 0.6691, 0.6707, 0.5405], ["C", 0.8376, 0.0066, 0.5421], ["C", 0.6585, 0.1645, 0.5405], ["C", 0.8249, 0.4906, 0.5411], ["C", 0.9971, 0.8309, 0.5415], ["C", 0.9997, 0.331, 0.5393], ["Si", 0.1685, 0.6688, 0.5018], ["Si", 0.3315, 0.9994, 0.5033], ["Si", 0.1689, 0.1674, 0.5031], ["Si", 0.3323, 0.4994, 0.5016], ["Si", 0.5008, 0.8336, 0.5032], ["Si", 0.4998, 0.3337, 0.4987], ["Si", 0.6681, 0.669, 0.5018], ["Si", 0.8336, 0.0007, 0.5034], ["Si", 0.6647, 0.1656, 0.5023], ["Si", 0.8307, 0.4977, 0.5015], ["Si", 0.9998, 0.8337, 0.5033], ["Si", 0.9998, 0.3311, 0.5011], ["C", 0.1667, 0.5, 0.4893], ["C", 0.3333, 0.8333, 0.4893], ["C", 0.1667, 1.0, 0.4893], ["C", 0.3333, 0.3333, 0.4893], ["C", 0.5, 0.6667, 0.4893], ["C", 0.5, 0.1667, 0.4893], ["C", 0.6667, 0.5, 0.4893], ["C", 0.8333, 0.8333, 0.4893], ["C", 0.6667, 1.0, 0.4893], ["C", 0.8333, 0.3333, 0.4893], ["C", 0.0, 0.6667, 0.4893], ["C", 0.0, 0.1667, 0.4893], ["Si", 0.1667, 0.5, 0.4511], ["Si", 0.3333, 0.8333, 0.4511], ["Si", 0.1667, 1.0, 0.4511], ["Si", 0.3333, 0.3333, 0.4511], ["Si", 0.5, 0.6667, 0.4511], ["Si", 0.5, 0.1667, 0.4511], ["Si", 0.6667, 0.5, 0.4511], ["Si", 0.8333, 0.8333, 0.4511], ["Si", 0.6667, 1.0, 0.4511], ["Si", 0.8333, 0.3333, 0.4511], ["Si", 0.0, 0.6667, 0.4511], ["Si", 0.0, 0.1667, 0.4511], ["C", 0.1667, 0.6667, 0.4383], ["C", 0.3333, 0.0, 0.4383], ["C", 0.1667, 0.1667, 0.4383], ["C", 0.3333, 0.5, 0.4383], ["C", 0.5, 0.8333, 0.4383], ["C", 0.5, 0.3333, 0.4383], ["C", 0.6667, 0.6667, 0.4383], ["C", 0.8333, 0.0, 0.4383], ["C", 0.6667, 0.1667, 0.4383], ["C", 0.8333, 0.5, 0.4383], ["C", 0.0, 0.8333, 0.4383], ["C", 0.0, 0.3333, 0.4383], ["Si", 0.1667, 0.6667, 0.4003], ["Si", 0.3333, 0.0, 0.4003], ["Si", 0.1667, 0.1667, 0.4003], ["Si", 0.3333, 0.5, 0.4003], ["Si", 0.5, 0.8333, 0.4003], ["Si", 0.5, 0.3333, 0.4003], ["Si", 0.6667, 0.6667, 0.4003], ["Si", 0.8333, 0.0, 0.4003], ["Si", 0.6667, 0.1667, 0.4003], ["Si", 0.8333, 0.5, 0.4003], ["Si", 0.0, 0.8333, 0.4003], ["Si", 0.0, 0.3333, 0.4003], ["C", 1.0, 0.5, 0.3877], ["C", 0.1667, 0.8333, 0.3877], ["C", 0.0, 0.0, 0.3877], ["C", 0.1667, 0.3333, 0.3877], ["C", 0.3333, 0.6667, 0.3877], ["C", 0.3333, 0.1667, 0.3877], ["C", 0.5, 0.5, 0.3877], ["C", 0.6667, 0.8333, 0.3877], ["C", 0.5, 1.0, 0.3877], ["C", 0.6667, 0.3333, 0.3877], ["C", 0.8333, 0.6667, 0.3877], ["C", 0.8333, 0.1667, 0.3877], ["Si", 1.0, 0.5, 0.3495], ["Si", 0.1667, 0.8333, 0.3495], ["Si", 0.0, 0.0, 0.3495], ["Si", 0.1667, 0.3333, 0.3495], ["Si", 0.3333, 0.6667, 0.3495], ["Si", 0.3333, 0.1667, 0.3495], ["Si", 0.5, 0.5, 0.3495], ["Si", 0.6667, 0.8333, 0.3495], ["Si", 0.5, 1.0, 0.3495], ["Si", 0.6667, 0.3333, 0.3495], ["Si", 0.8333, 0.6667, 0.3495], ["Si", 0.8333, 0.1667, 0.3495], ["C", 0.1667, 0.6667, 0.3368], ["C", 0.3333, 0.0, 0.3368], ["C", 0.1667, 0.1667, 0.3368], ["C", 0.3333, 0.5, 0.3368], ["C", 0.5, 0.8333, 0.3368], ["C", 0.5, 0.3333, 0.3368], ["C", 0.6667, 0.6667, 0.3368], ["C", 0.8333, 0.0, 0.3368], ["C", 0.6667, 0.1667, 0.3368], ["C", 0.8333, 0.5, 0.3368], ["C", 0.0, 0.8333, 0.3368], ["C", 0.0, 0.3333, 0.3368], ["H", 0.1667, 0.6667, 0.3152], ["H", 0.3333, 0.0, 0.3152], ["H", 0.1667, 0.1667, 0.3152], ["H", 0.3333, 0.5, 0.3152], ["H", 0.5, 0.8333, 0.3152], ["H", 0.5, 0.3333, 0.3152], ["H", 0.6667, 0.6667, 0.3152], ["H", 0.8333, 0.0, 0.3152], ["H", 0.6667, 0.1667, 0.3152], ["H", 0.8333, 0.5, 0.3152], ["H", 0.0, 0.8333, 0.3152], ["H", 0.0, 0.3333, 0.3152], ["Si", 0.998, 0.496, 0.9988], ["Si", 0.1651, 0.8347, 0.9998], ["Si", 0.9987, 0.9992, 0.9991], ["Si", 0.1649, 0.3322, 0.999], ["Si", 0.3358, 0.6683, 0.0066], ["Si", 0.3332, 0.1658, 0.0006], ["Si", 0.5042, 0.5012, 0.9991], ["Si", 0.6687, 0.8333, 0.9974], ["Si", 0.496, 0.9955, 0.9992], ["Si", 0.6689, 0.3305, 0.9983], ["Si", 0.8329, 0.666, 0.9998], ["Si", 0.8321, 0.1631, 0.9991], ["C", 0.1658, 0.6659, 0.0117], ["C", 0.3313, 0.9987, 0.013], ["C", 0.1661, 0.1665, 0.0121], ["C", 0.3342, 0.499, 0.0119], ["C", 0.5026, 0.8331, 0.013], ["C", 0.5011, 0.3331, 0.012], ["C", 0.6673, 0.6666, 0.0122], ["C", 0.8338, 0.9988, 0.0122], ["C", 0.6659, 0.1636, 0.0122], ["C", 0.8343, 0.4997, 0.0122], ["C", 0.9988, 0.8329, 0.0123], ["C", 0.9994, 0.332, 0.012], ["Si", 0.1658, 0.6666, 0.0511], ["Si", 0.333, 0.0002, 0.0507], ["Si", 0.1657, 0.1661, 0.0504], ["Si", 0.3337, 0.4994, 0.0511], ["Si", 0.5015, 0.834, 0.0512], ["Si", 0.501, 0.3334, 0.0502], ["Si", 0.6672, 0.6668, 0.0502], ["Si", 0.8334, 0.9995, 0.0501], ["Si", 0.6665, 0.1663, 0.0501], ["Si", 0.8329, 0.4992, 0.0502], ["Si", 0.9995, 0.8338, 0.0504], ["Si", 0.999, 0.3323, 0.0502], ["C", 0.1667, 0.5, 0.0634], ["C", 0.3333, 0.8333, 0.0634], ["C", 0.1667, 1.0, 0.0634], ["C", 0.3333, 0.3333, 0.0634], ["C", 0.5, 0.6667, 0.0634], ["C", 0.5, 0.1667, 0.0634], ["C", 0.6667, 0.5, 0.0634], ["C", 0.8333, 0.8333, 0.0634], ["C", 0.6667, 1.0, 0.0634], ["C", 0.8333, 0.3333, 0.0634], ["C", 0.0, 0.6667, 0.0634], ["C", 0.0, 0.1667, 0.0634], ["Si", 0.1667, 0.5, 0.1015], ["Si", 0.3333, 0.8333, 0.1015], ["Si", 0.1667, 1.0, 0.1015], ["Si", 0.3333, 0.3333, 0.1015], ["Si", 0.5, 0.6667, 0.1015], ["Si", 0.5, 0.1667, 0.1015], ["Si", 0.6667, 0.5, 0.1015], ["Si", 0.8333, 0.8333, 0.1015], ["Si", 0.6667, 1.0, 0.1015], ["Si", 0.8333, 0.3333, 0.1015], ["Si", 0.0, 0.6667, 0.1015], ["Si", 0.0, 0.1667, 0.1015], ["C", 0.1667, 0.6667, 0.1143], ["C", 0.3333, 0.0, 0.1143], ["C", 0.1667, 0.1667, 0.1143], ["C", 0.3333, 0.5, 0.1143], ["C", 0.5, 0.8333, 0.1143], ["C", 0.5, 0.3333, 0.1143], ["C", 0.6667, 0.6667, 0.1143], ["C", 0.8333, 0.0, 0.1143], ["C", 0.6667, 0.1667, 0.1143], ["C", 0.8333, 0.5, 0.1143], ["C", 0.0, 0.8333, 0.1143], ["C", 0.0, 0.3333, 0.1143], ["Si", 0.1667, 0.6667, 0.1523], ["Si", 0.3333, 0.0, 0.1523], ["Si", 0.1667, 0.1667, 0.1523], ["Si", 0.3333, 0.5, 0.1523], ["Si", 0.5, 0.8333, 0.1523], ["Si", 0.5, 0.3333, 0.1523], ["Si", 0.6667, 0.6667, 0.1523], ["Si", 0.8333, 0.0, 0.1523], ["Si", 0.6667, 0.1667, 0.1523], ["Si", 0.8333, 0.5, 0.1523], ["Si", 0.0, 0.8333, 0.1523], ["Si", 0.0, 0.3333, 0.1523], ["C", 1.0, 0.5, 0.1649], ["C", 0.1667, 0.8333, 0.1649], ["C", 0.0, 0.0, 0.1649], ["C", 0.1667, 0.3333, 0.1649], ["C", 0.3333, 0.6667, 0.1649], ["C", 0.3333, 0.1667, 0.1649], ["C", 0.5, 0.5, 0.1649], ["C", 0.6667, 0.8333, 0.1649], ["C", 0.5, 1.0, 0.1649], ["C", 0.6667, 0.3333, 0.1649], ["C", 0.8333, 0.6667, 0.1649], ["C", 0.8333, 0.1667, 0.1649], ["Si", 1.0, 0.5, 0.2031], ["Si", 0.1667, 0.8333, 0.2031], ["Si", 0.0, 0.0, 0.2031], ["Si", 0.1667, 0.3333, 0.2031], ["Si", 0.3333, 0.6667, 0.2031], ["Si", 0.3333, 0.1667, 0.2031], ["Si", 0.5, 0.5, 0.2031], ["Si", 0.6667, 0.8333, 0.2031], ["Si", 0.5, 1.0, 0.2031], ["Si", 0.6667, 0.3333, 0.2031], ["Si", 0.8333, 0.6667, 0.2031], ["Si", 0.8333, 0.1667, 0.2031], ["C", 0.1667, 0.6667, 0.2158], ["C", 0.3333, 0.0, 0.2158], ["C", 0.1667, 0.1667, 0.2158], ["C", 0.3333, 0.5, 0.2158], ["C", 0.5, 0.8333, 0.2158], ["C", 0.5, 0.3333, 0.2158], ["C", 0.6667, 0.6667, 0.2158], ["C", 0.8333, 0.0, 0.2158], ["C", 0.6667, 0.1667, 0.2158], ["C", 0.8333, 0.5, 0.2158], ["C", 0.0, 0.8333, 0.2158], ["C", 0.0, 0.3333, 0.2158], ["H", 0.1667, 0.6667, 0.2374], ["H", 0.3333, 0.0, 0.2374], ["H", 0.1667, 0.1667, 0.2374], ["H", 0.3333, 0.5, 0.2374], ["H", 0.5, 0.8333, 0.2374], ["H", 0.5, 0.3333, 0.2374], ["H", 0.6667, 0.6667, 0.2374], ["H", 0.8333, 0.0, 0.2374], ["H", 0.6667, 0.1667, 0.2374], ["H", 0.8333, 0.5, 0.2374], ["H", 0.0, 0.8333, 0.2374], ["H", 0.0, 0.3333, 0.2374], ["N", 0.143, 0.8056, 0.5914], ["Sr", 0.4993, 0.6888, 0.6817], ["N", 0.0238, 0.1787, 0.915], ["O", 0.1577, 0.8376, 0.9669], ["O", 0.4594, 0.9982, 0.8571], ["O", 0.6551, 0.2918, 0.8218], ["Sr", 0.566, 0.4895, 0.8252], ["O", 0.8992, 0.1429, 0.6422], ["N", 0.4172, 0.2022, 0.7305], ["O", 0.1443, 0.1244, 0.7513], ["O", 0.7882, 0.4313, 0.6381], ["N", 0.7087, 0.0534, 0.9103], ["O", 0.6644, 0.7662, 0.8213], ["Sc", 0.0053, 0.8284, 0.9383], ["Sr", 0.9095, 0.4717, 0.8402], ["Sc", 0.8189, 0.6545, 0.8923], ["O", 0.1354, 0.732, 0.771], ["O", 0.9628, 0.8555, 0.7944], ["Sc", 0.7634, 0.1077, 0.7254], ["O", 0.4569, 0.1429, 0.6524], ["O", 0.1716, 0.3361, 0.9663], ["Sr", 0.6185, 0.231, 0.8819], ["O", 0.8242, 0.8148, 0.9184], ["O", 0.4982, 0.9923, 0.588], ["Sc", 0.844, 0.5956, 0.6649], ["Sc", 0.2088, 0.0301, 0.7154], ["Sc", 0.2648, 0.4922, 0.618], ["Sr", 0.1933, 0.8219, 0.8722], ["Sr", 0.6658, 0.1645, 0.6267], ["N", 0.6752, 0.3301, 0.964], ["O", 0.9746, 0.8751, 0.7213], ["Sc", 0.8829, 0.8488, 0.8357], ["Sc", 0.5044, 0.0855, 0.8207], ["O", 0.3359, 0.32, 0.9184], ["Sc", 0.6415, 0.3035, 0.7265], ["O", 0.3332, 0.4929, 0.7214], ["O", 0.4914, 0.1523, 0.9228], ["Sr", 0.9349, 0.9742, 0.6723], ["O", 0.9796, 0.2798, 0.7176], ["Sc", 0.9607, 0.8136, 0.6051], ["N", 0.0312, 0.0161, 0.5898], ["Sc", 0.7842, 0.1974, 0.7853], ["O", 0.8294, 0.1558, 0.9661], ["Sc", 0.3299, 0.9959, 0.9447], ["O", 0.0031, 0.0015, 0.9654], ["N", 0.8156, 0.6432, 0.8508], ["Sr", 0.2069, 0.5822, 0.7959], ["Sc", 0.7917, 0.6755, 0.722], ["N", 0.9831, 0.6575, 0.9141], ["Sc", 0.6468, 0.8443, 0.787], ["O", 0.6931, 0.2106, 0.6953], ["Sc", 0.5068, 0.3318, 0.9427], ["Sr", 0.6022, 0.4794, 0.6148], ["O", 0.6132, 0.0084, 0.8014], ["Sc", 0.627, 0.6752, 0.9386], ["O", 0.8749, 0.0011, 0.8595], ["O", 0.3426, 0.0459, 0.7925], ["O", 0.4417, 0.7169, 0.7719], ["O", 0.9732, 0.7924, 0.6457], ["Sc", 0.8296, 0.0014, 0.9381], ["Sr", 0.3178, 0.0554, 0.6109], ["O", 0.1731, 0.9927, 0.9183], ["O", 0.8038, 0.5074, 0.7378], ["Sr", 0.9481, 0.3486, 0.6712], ["Sc", 0.1649, 0.1772, 0.9411], ["O", 0.1327, 0.5274, 0.6392], ["Sc", 0.5076, 0.8304, 0.6091], ["O", 0.9915, 0.5883, 0.6875], ["N", 0.6753, 0.1813, 0.752], ["O", 0.5077, 0.5015, 0.9661], ["Sr", 0.4203, 0.9273, 0.7509], ["Sc", 0.4672, 0.4655, 0.8932], ["N", 0.5014, 0.2611, 0.5805], ["Sr", 0.9751, 0.5159, 0.6032], ["O", 0.3299, 0.163, 0.9669], ["Sc", 0.4817, 0.5751, 0.7529], ["O", 0.5002, 0.6582, 0.9039], ["N", 0.1466, 0.3385, 0.5895], ["N", 0.8141, 0.6232, 0.5878], ["N", 0.17, 0.1587, 0.6911], ["Sr", 0.1938, 0.763, 0.6592], ["Sc", 0.5018, 0.0151, 0.6816], ["Sr", 0.1747, 0.137, 0.8759], ["O", 0.5943, 0.9273, 0.7095], ["O", 0.9995, 0.4995, 0.9659], ["Sc", 0.8397, 0.5107, 0.9438], ["O", 0.3993, 0.3596, 0.8592], ["Sc", 0.3464, 0.2087, 0.7679], ["O", 0.4131, 0.4889, 0.6405], ["Sr", 0.0451, 0.5454, 0.732], ["Sr", 0.1059, 0.4395, 0.9286], ["N", 0.7081, 0.7232, 0.7558], ["Sr", 0.4283, 0.3248, 0.6768], ["Sc", 0.1531, 0.8656, 0.8062], ["O", 0.8255, 0.0397, 0.7656], ["O", 0.3039, 0.9129, 0.7009], ["N", 0.6517, 0.486, 0.9145], ["Sc", 0.1657, 0.2804, 0.7217], ["O", 0.8374, 0.6681, 0.9661], ["N", 0.6699, 0.8355, 0.9637], ["Sc", 0.9384, 0.9376, 0.7591], ["O", 0.1144, 0.9419, 0.8423], ["O", 0.1538, 0.7041, 0.8289], ["Sc", 0.6468, 0.1294, 0.9448], ["O", 0.8302, 0.206, 0.5856], ["Sr", 0.8559, 0.59, 0.7827], ["Sc", 0.9648, 0.15, 0.6052], ["O", 0.34, 0.6557, 0.5879], ["N", 0.685, 0.6057, 0.6859], ["O", 0.9476, 0.4042, 0.7915], ["N", 0.4795, 0.9783, 0.9658], ["O", 0.8886, 0.3394, 0.8781], ["N", 0.4846, 0.8767, 0.6487], ["Sc", 0.8831, 0.1556, 0.8859], ["O", 0.4277, 0.4147, 0.7796], ["Sr", 0.6006, 0.8615, 0.8712], ["N", 0.6793, 0.8364, 0.5913]]}, "definitions": "The barrier for holes is the channel's valence edge less the insulator's, and that for electrons is the insulator's conduction edge less the channel's. By our own rule, the glass's valence edge passes over one filled level for every 20 anions, which in oxides usually puts it 0.2 to 0.7 eV under the highest, and with nitrogen can put it further. Its conduction edge passes over up to as many empty levels that are spread over fewer than ten atoms.", "run_times": ["r²SCAN and HSE06 on the channel's crystal (8 atoms): 8 s on 16 vCPUs (Intel Xeon).", "melt, quench and vibrations of the glass with PET-MAD, 6 runs (107 atoms): 1,844 to 2,069 s each on 4 vCPUs (AMD EPYC).", "r²SCAN relaxation of the glass in the DFT code, 6 runs (107 atoms): 149 to 769 s each on 16 vCPUs (AMD EPYC, Intel Xeon).", "levels of the glass in the DFT code, once with HSE06 and twice with dielectric-dependent PBE0, 6 runs (107 atoms): 296 to 974 s each on 16 vCPUs (AMD EPYC, Intel Xeon).", "melt and quench of the insulator on the channel with PET-MAD, 10 runs (285 atoms): 711 to 4,258 s each on 16 vCPUs (AMD EPYC, Intel Xeon).", "r²SCAN relaxation of the stack in the DFT code, 10 runs (381 atoms): 263 to 419 s each on 16 vCPUs (AMD EPYC)."]}